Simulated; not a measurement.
{"series": "Core levels after adsorption of HNMe2 on hydroxylated HfO₂", "what_changes": "its form and face", "about": "These values are gathered from the members' own records, and the series may have further members that aren't given here. A pair of members is compared in the methods that have both. The methods disagree on it if two put it in opposite orders, each by more than any stated margin, and it's otherwise too close to tell if one is within that margin. Signs are counted likewise. A percentage is null where the mean size is within the margin. Agreement between methods doesn't show that they're right.", "quantities": [{"quantity": "N 1s binding energy from the clean face's vacuum level, in eV", "methods_and_checks": ["Plane-wave PAW DFT in VASP 6.6.1, as the difference of total energies with and without a core hole, corrected on a surface for the hole's periodic images. Each functional takes the same structure, which r²SCAN+rVV10 in our DFT code relaxed, mostly from a learned potential's proposal. Each element's binding energies are tied to one measured line, so the functionals' agreement on their size shows little, and it's their changes between members that test them. The runs have a frozen core, and on our test molecules r²SCAN's 2p shifts of Al, Si, P and S were on average 6 to 7% larger than all-electron PySCF's, by up to 0.6 eV, and some metals' were off by as large a share or more. A small shift whose initial- and final-state parts nearly cancel can be off by a larger one. A member with unlike atoms of an element gives the sort that its note names. Unless the quantity names an element, that atom can be of another element from one member to the next, as the one that binds comes first. Outside metals each face has its own zero, its vacuum level, so a change of binding energy between faces includes that of their potentials, and spectra wouldn't show it as it stands. Members can differ in their site and coverage, and their own records have the known errors."], "members": [{"member": "hydroxylated monoclinic HfO₂(-111), with 2.3 terminal OH and 2.3 bridging OH per nm²", "note": "1s of N in HNMe2, bonded to H and 2 C, and to Hf of the surface; its sort is unchecked against measurements", "r²SCAN": 404.56, "HSE06": 404.65, "PBEsol": 404.62}, {"member": "hydroxylated monoclinic HfO₂(001), with 7.6 bridging OH per nm²", "note": "1s of N in HNMe2, bonded to H and 2 C, and to Hf of the surface; its sort is unchecked against measurements", "r²SCAN": 404.91, "HSE06": 405.0, "PBEsol": 404.96}, {"member": "amorphous HfO₂ with 6.7 OH per nm²", "note": "1s of N in HNMe2, bonded to H and 2 C, and to Hf of the surface; its sort is unchecked against measurements", "r²SCAN": 404.76, "HSE06": 404.84, "PBEsol": 404.77}], "agreement": {"margin": 0.1, "all methods": {"on_each_member's_sign": {"agree": 3, "disagree": 0}, "on_each_pair's_order": {"agree": 3, "disagree": 0}}, "HSE06 against r²SCAN": {"on_each_member's_sign": {"agree": 3, "disagree": 0}, "on_each_pair's_order": {"agree": 3, "disagree": 0}, "mean_difference": 0.0867, "mean_absolute_difference_as_percent_of_the_mean_size": 0.0, "mean_absolute_difference_in_changes_between_members_as_percent_of_their_mean_size": 2.9}, "PBEsol against r²SCAN": {"on_each_member's_sign": {"agree": 3, "disagree": 0}, "on_each_pair's_order": {"agree": 3, "disagree": 0}, "mean_difference": 0.04, "mean_absolute_difference_as_percent_of_the_mean_size": 0.0, "mean_absolute_difference_in_changes_between_members_as_percent_of_their_mean_size": 14.3}}}, {"quantity": "shift from free HNMe2's N bonded to H and 2 C, in eV", "methods_and_checks": ["Plane-wave PAW DFT in VASP 6.6.1, as the difference of total energies with and without a core hole, corrected on a surface for the hole's periodic images. Each functional takes the same structure, which r²SCAN+rVV10 in our DFT code relaxed, mostly from a learned potential's proposal. Each element's binding energies are tied to one measured line, so the functionals' agreement on their size shows little, and it's their changes between members that test them. The runs have a frozen core, and on our test molecules r²SCAN's 2p shifts of Al, Si, P and S were on average 6 to 7% larger than all-electron PySCF's, by up to 0.6 eV, and some metals' were off by as large a share or more. A small shift whose initial- and final-state parts nearly cancel can be off by a larger one. A member with unlike atoms of an element gives the sort that its note names. Unless the quantity names an element, that atom can be of another element from one member to the next, as the one that binds comes first. Outside metals each face has its own zero, its vacuum level, so a change of binding energy between faces includes that of their potentials, and spectra wouldn't show it as it stands. Members can differ in their site and coverage, and their own records have the known errors."], "members": [{"member": "hydroxylated monoclinic HfO₂(-111), with 2.3 terminal OH and 2.3 bridging OH per nm²", "note": "1s of N in HNMe2, bonded to H and 2 C, and to Hf of the surface; counted from free HNMe2's N bonded to H and 2 C; its sort is unchecked against measurements", "r²SCAN": -0.3, "HSE06": -0.22, "PBEsol": -0.35}, {"member": "hydroxylated monoclinic HfO₂(001), with 7.6 bridging OH per nm²", "note": "1s of N in HNMe2, bonded to H and 2 C, and to Hf of the surface; counted from free HNMe2's N bonded to H and 2 C; its sort is unchecked against measurements", "r²SCAN": 0.05, "HSE06": 0.12, "PBEsol": -0.01}, {"member": "amorphous HfO₂ with 6.7 OH per nm²", "note": "1s of N in HNMe2, bonded to H and 2 C, and to Hf of the surface; counted from free HNMe2's N bonded to H and 2 C; its sort is unchecked against measurements", "r²SCAN": -0.1, "HSE06": -0.03, "PBEsol": -0.19}], "agreement": {"margin": 0.1, "all methods": {"on_each_member's_sign": {"agree": 1, "disagree": 0, "too_close_to_tell": 2}, "on_each_pair's_order": {"agree": 3, "disagree": 0}}, "HSE06 against r²SCAN": {"on_each_member's_sign": {"agree": 1, "disagree": 0, "too_close_to_tell": 2}, "on_each_pair's_order": {"agree": 3, "disagree": 0}, "mean_difference": 0.0733, "mean_absolute_difference_as_percent_of_the_mean_size": 48.9, "mean_absolute_difference_in_changes_between_members_as_percent_of_their_mean_size": 2.9}, "PBEsol against r²SCAN": {"on_each_member's_sign": {"agree": 1, "disagree": 0, "too_close_to_tell": 2}, "on_each_pair's_order": {"agree": 3, "disagree": 0}, "mean_difference": -0.0667, "mean_absolute_difference_as_percent_of_the_mean_size": 44.4, "mean_absolute_difference_in_changes_between_members_as_percent_of_their_mean_size": 11.4}}}, {"quantity": "C 1s binding energy from the clean face's vacuum level, in eV", "methods_and_checks": ["Plane-wave PAW DFT in VASP 6.6.1, as the difference of total energies with and without a core hole, corrected on a surface for the hole's periodic images. Each functional takes the same structure, which r²SCAN+rVV10 in our DFT code relaxed, mostly from a learned potential's proposal. Each element's binding energies are tied to one measured line, so the functionals' agreement on their size shows little, and it's their changes between members that test them. The runs have a frozen core, and on our test molecules r²SCAN's 2p shifts of Al, Si, P and S were on average 6 to 7% larger than all-electron PySCF's, by up to 0.6 eV, and some metals' were off by as large a share or more. A small shift whose initial- and final-state parts nearly cancel can be off by a larger one. A member with unlike atoms of an element gives the sort that its note names. Unless the quantity names an element, that atom can be of another element from one member to the next, as the one that binds comes first. Outside metals each face has its own zero, its vacuum level, so a change of binding energy between faces includes that of their potentials, and spectra wouldn't show it as it stands. Members can differ in their site and coverage, and their own records have the known errors."], "members": [{"member": "hydroxylated monoclinic HfO₂(-111), with 2.3 terminal OH and 2.3 bridging OH per nm²", "note": "1s of C in HNMe2, bonded to 3 H and N; its sort is unchecked against measurements", "r²SCAN": 290.61, "HSE06": 290.66, "PBEsol": 290.55}, {"member": "hydroxylated monoclinic HfO₂(001), with 7.6 bridging OH per nm²", "note": "1s of C in HNMe2, bonded to 3 H and N; its sort is unchecked against measurements", "r²SCAN": 290.6, "HSE06": 290.65, "PBEsol": 290.53}, {"member": "amorphous HfO₂ with 6.7 OH per nm²", "note": "1s of C in HNMe2, bonded to 3 H and N; its sort is unchecked against measurements", "r²SCAN": 290.77, "HSE06": 290.82, "PBEsol": 290.68}], "agreement": {"margin": 0.1, "all methods": {"on_each_member's_sign": {"agree": 3, "disagree": 0}, "on_each_pair's_order": {"agree": 2, "disagree": 0, "too_close_to_tell": 1}}, "HSE06 against r²SCAN": {"on_each_member's_sign": {"agree": 3, "disagree": 0}, "on_each_pair's_order": {"agree": 2, "disagree": 0, "too_close_to_tell": 1}, "mean_difference": 0.05, "mean_absolute_difference_as_percent_of_the_mean_size": 0.0, "mean_absolute_difference_in_changes_between_members_as_percent_of_their_mean_size": 0.0}, "PBEsol against r²SCAN": {"on_each_member's_sign": {"agree": 3, "disagree": 0}, "on_each_pair's_order": {"agree": 2, "disagree": 0, "too_close_to_tell": 1}, "mean_difference": -0.0733, "mean_absolute_difference_as_percent_of_the_mean_size": 0.0, "mean_absolute_difference_in_changes_between_members_as_percent_of_their_mean_size": 17.6}}}, {"quantity": "shift from free HNMe2's C bonded to 3 H and N, in eV", "methods_and_checks": ["Plane-wave PAW DFT in VASP 6.6.1, as the difference of total energies with and without a core hole, corrected on a surface for the hole's periodic images. Each functional takes the same structure, which r²SCAN+rVV10 in our DFT code relaxed, mostly from a learned potential's proposal. Each element's binding energies are tied to one measured line, so the functionals' agreement on their size shows little, and it's their changes between members that test them. The runs have a frozen core, and on our test molecules r²SCAN's 2p shifts of Al, Si, P and S were on average 6 to 7% larger than all-electron PySCF's, by up to 0.6 eV, and some metals' were off by as large a share or more. A small shift whose initial- and final-state parts nearly cancel can be off by a larger one. A member with unlike atoms of an element gives the sort that its note names. Unless the quantity names an element, that atom can be of another element from one member to the next, as the one that binds comes first. Outside metals each face has its own zero, its vacuum level, so a change of binding energy between faces includes that of their potentials, and spectra wouldn't show it as it stands. Members can differ in their site and coverage, and their own records have the known errors."], "members": [{"member": "hydroxylated monoclinic HfO₂(-111), with 2.3 terminal OH and 2.3 bridging OH per nm²", "note": "1s of C in HNMe2, bonded to 3 H and N; counted from free HNMe2's C bonded to 3 H and N; its sort is unchecked against measurements", "r²SCAN": -0.79, "HSE06": -0.76, "PBEsol": -0.85}, {"member": "hydroxylated monoclinic HfO₂(001), with 7.6 bridging OH per nm²", "note": "1s of C in HNMe2, bonded to 3 H and N; counted from free HNMe2's C bonded to 3 H and N; its sort is unchecked against measurements", "r²SCAN": -0.8, "HSE06": -0.77, "PBEsol": -0.88}, {"member": "amorphous HfO₂ with 6.7 OH per nm²", "note": "1s of C in HNMe2, bonded to 3 H and N; counted from free HNMe2's C bonded to 3 H and N; its sort is unchecked against measurements", "r²SCAN": -0.63, "HSE06": -0.6, "PBEsol": -0.73}], "agreement": {"margin": 0.1, "all methods": {"on_each_member's_sign": {"agree": 3, "disagree": 0}, "on_each_pair's_order": {"agree": 2, "disagree": 0, "too_close_to_tell": 1}}, "HSE06 against r²SCAN": {"on_each_member's_sign": {"agree": 3, "disagree": 0}, "on_each_pair's_order": {"agree": 2, "disagree": 0, "too_close_to_tell": 1}, "mean_difference": 0.03, "mean_absolute_difference_as_percent_of_the_mean_size": 4.1, "mean_absolute_difference_in_changes_between_members_as_percent_of_their_mean_size": 0.0}, "PBEsol against r²SCAN": {"on_each_member's_sign": {"agree": 3, "disagree": 0}, "on_each_pair's_order": {"agree": 2, "disagree": 0, "too_close_to_tell": 1}, "mean_difference": -0.08, "mean_absolute_difference_as_percent_of_the_mean_size": 10.8, "mean_absolute_difference_in_changes_between_members_as_percent_of_their_mean_size": 23.5}}}, {"quantity": "shift from the substrate's own line, of a surface atom that the species has changed, in eV", "methods_and_checks": ["Plane-wave PAW DFT in VASP 6.6.1, as the difference of total energies with and without a core hole, corrected on a surface for the hole's periodic images. Each functional takes the same structure, which r²SCAN+rVV10 in our DFT code relaxed, mostly from a learned potential's proposal. Each element's binding energies are tied to one measured line, so the functionals' agreement on their size shows little, and it's their changes between members that test them. The runs have a frozen core, and on our test molecules r²SCAN's 2p shifts of Al, Si, P and S were on average 6 to 7% larger than all-electron PySCF's, by up to 0.6 eV, and some metals' were off by as large a share or more. A small shift whose initial- and final-state parts nearly cancel can be off by a larger one. A member with unlike atoms of an element gives the sort that its note names. Unless the quantity names an element, that atom can be of another element from one member to the next, as the one that binds comes first. Outside metals each face has its own zero, its vacuum level, so a change of binding energy between faces includes that of their potentials, and spectra wouldn't show it as it stands. Members can differ in their site and coverage, and their own records have the known errors."], "members": [{"member": "hydroxylated monoclinic HfO₂(-111), with 2.3 terminal OH and 2.3 bridging OH per nm²", "note": "4f7/2 of surface Hf bonded to 6 O, and to N of the species; its sort is unchecked against measurements", "r²SCAN": 0.13, "HSE06": 0.15, "PBEsol": 0.12}, {"member": "hydroxylated monoclinic HfO₂(001), with 7.6 bridging OH per nm²", "note": "4f7/2 of surface Hf bonded to 6 O, and to N of the species; its sort is unchecked against measurements", "r²SCAN": -0.02, "HSE06": -0.02, "PBEsol": -0.02}, {"member": "amorphous HfO₂ with 6.7 OH per nm²", "note": "4f7/2 of surface Hf bonded to 6 O, and to N of the species; its sort is unchecked against measurements", "r²SCAN": 0.19, "HSE06": 0.2, "PBEsol": 0.16}], "agreement": {"margin": 0.1, "all methods": {"on_each_member's_sign": {"agree": 2, "disagree": 0, "too_close_to_tell": 1}, "on_each_pair's_order": {"agree": 2, "disagree": 0, "too_close_to_tell": 1}}, "HSE06 against r²SCAN": {"on_each_member's_sign": {"agree": 2, "disagree": 0, "too_close_to_tell": 1}, "on_each_pair's_order": {"agree": 2, "disagree": 0, "too_close_to_tell": 1}, "mean_difference": 0.01, "mean_absolute_difference_as_percent_of_the_mean_size": 8.8, "mean_absolute_difference_in_changes_between_members_as_percent_of_their_mean_size": 9.5}, "PBEsol against r²SCAN": {"on_each_member's_sign": {"agree": 2, "disagree": 0, "too_close_to_tell": 1}, "on_each_pair's_order": {"agree": 2, "disagree": 0, "too_close_to_tell": 1}, "mean_difference": -0.0133, "mean_absolute_difference_as_percent_of_the_mean_size": 11.8, "mean_absolute_difference_in_changes_between_members_as_percent_of_their_mean_size": 14.3}}}]}